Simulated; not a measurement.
{"formula": "BaZnPF", "space_group": "P4/nmm", "property": "point defect", "of": {"defect": "Al on Zn's site"}, "method": {"name": "r²SCAN supercell at one k-point, searched from several starting structures in PBEsol, relaxed in VASP, given its energies by single points in our DFT code, corrected for its size, and set against HSE06's band edges", "program": "VASP 6.6.1 for the supercells' structures, with our DFT code for their energies, our DFT code for the band edges and the permittivity, and pydefect 0.10.1 for the correction", "known_error": "Twenty donors' levels were 0.15 eV from measured ones on average, but the seven deeper than 0.1 eV were 0.4 off and the worst 1.4; formation energies were 0.5 eV off for Schottky and Frenkel pairs, nearly all in halides, and a like calculation of neutral oxygen vacancies was 0.8 eV off. All those tests but the oxygen vacancies' had VASP's energies for the supercells, and not our DFT code's. The cells weren't relaxed again in our DFT code, which would usually change the energies only slightly."}, "notes": ["Charges from +1 to −1 were calculated, in a supercell of 64 atoms whose images lie 11.7 Å apart. There, at one mean-value k-point, away from Γ, VASP relaxed ten defect structures with PBEsol, and then, with r²SCAN, the best at each charge that the defect held. A relaxation stops, often at its first step in the second functional, once it is predicted to gain under 4 meV more in the first or 8 meV in the second, and that gain is counted. One that runs out of steps may have up to 50 meV left. The size correction (after Kumagai and Oba) uses a static permittivity of 12.8 to 17.4 by axis.", "Only the nearest neighbours are listed, so longer bonds may be left out."], "caution": "Some of these results are doubtful; see the notes after them.", "structure": {"origin_choice": 2, "cell": {"a": 4.141, "c": 9.497}, "sites": [["Ba", "2c", 0.25, 0.25, 0.3312], ["Zn", "2a", 0.75, 0.25, 0], ["P", "2c", 0.25, 0.25, 0.8531], ["F", "2b", 0.75, 0.25, 0.5]], "relaxed_in": "r²SCAN", "starting_structure": "a measured one from the Crystallography Open Database"}, "values": {"host_band_gap_eV": 1.23, "stable_charges": [1, 0], "further_charges_may_be_stable": true, "transition_levels": [{"charges": "+1/0", "above_valence_band_eV": 1.21, "below_conduction_band_eV": 0.01, "kind": "shallow donor"}], "formation_energy_with_fermi_level_at_valence_band_top_eV": {"+1": -1.0, "0": 0.21}, "formation_energy_with_fermi_level_in_mid_gap_eV": -0.38, "growth_for_these_energies": {"favours_the_defect": "most", "chemical_potentials_from_elements_at_0_K_eV": {"Al": -0.35, "Zn": -0.09}, "in_equilibrium_with": ["solid BaF₂ from the Materials Project", "solid AlP from the Materials Project", "solid BaZn₁₃ from the Materials Project", "solid Ba₃Al₃P₅ from the Materials Project"]}}, "ground_state": {"method": "r²SCAN", "program": "our DFT code", "energy_above_hull_meV_per_atom": 0, "magnetic_order": "none"}, "notes_on_the_results": {"notes": ["Aligned by the mean electrostatic potential, HSE06's valence-band top lies 0.29 eV below r²SCAN's, and its conduction-band bottom 0.20 eV above r²SCAN's, whose gap is 0.74 eV with the supercell's settings. Unless it is said below, a deep level stays put while those edges move, so its depth changes by that edge's shift.", "The formation energies and levels are from single points in our DFT code with r²SCAN, at the same k-point, on the structures that VASP relaxed: the perfect cell's and the defect's at a charge of +1. The elements' energies are our DFT code's too, as the chemical potentials are. The structures, the spins, the orbitals that decide which states count and the band masses are VASP's. So are r²SCAN's own gap and band edges above.", "The level (+1/0) is shallow: no deeper state of its electron was found by a search that began in PBEsol, and a hydrogen-like model with a calculated band mass of 0.26 free-electron masses binds it by roughly 0.014 eV.", "At a charge of +1, it has 4 P at 2.42 Å and 4 Zn at 2.98 Å, where Zn had 4 P at 2.50 Å and 4 Zn at 2.93 Å.", "At a charge of −1 the extra electrons spread widely from each of the search's usual starting structures that settled in PBEsol, whose conduction band lies too low. So four distorted starting structures were relaxed again at a k-point where that band lies 0.69 eV higher. None gave a settled structure with those electrons localised in the gap. A DX centre isn't ruled out.", "F₂ is taken as no richer than at 1000 K and 1 bar, and all else is at 0 K. With the Fermi level less than 1.00 eV above the valence-band top its energy is below zero, so it would form until it had pushed the Fermi level back.", "The remaining notes are on the crystal's structure and ground state.", "At its size, the gap in r²SCAN is typically 20 to 40% too narrow, by our tests, and can be under half the real one."]}, "run_times": {"this_property": ["Our DFT code, r²SCAN single point (8 atoms, 64 k-points): 8 s on 4 vCPUs (AMD EPYC).", "Our DFT code, HSE06 single point (8 atoms, 147 k-points): 25 s on 16 vCPUs (Intel Xeon).", "Our DFT code, r²SCAN single point with band energies (8 atoms, 147 k-points, bands at 4 k-points): 6 s on 4 vCPUs (Intel Xeon).", "Our DFT code, r²SCAN DFPT Γ-point phonons, permittivity and Born charges with their ground state (8 atoms, 256 k-points, further k-points of its own for the field's response): 48 s on 16 vCPUs (AMD EPYC).", "pydefect, finite-size charge corrections, 9 runs: 2 to 3 s each on 4 vCPUs, summing to 23 s.", "Our DFT code, r²SCAN single point, 2 runs (64 atoms, 1 k-point): 47 s and 61 s (charged cell) on 4 vCPUs (Intel Xeon).", "Its runs, timed or not, include those on the perfect crystal, and any on an element, but not those behind its hull of competing phases."]}}